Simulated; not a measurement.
{"formula": "Ba3P6O6N8", "space_group": "P-3", "property": "point defect", "of": {"defect": "interstitial O"}, "method": {"name": "HSE06 supercell at one k-point, with the atoms held where r²SCAN left them after a search in PBEsol, and corrected for its size", "program": "VASP 6.6.1, with our DFT code for the band gap and the permittivities, and pydefect 0.10.1 for the correction", "known_error": "This sort of defect wasn't checked systematically, but donors' levels deeper than 0.1 eV were 0.3 eV from measured ones on average, and anion vacancies' 0.5 eV; it binds localised holes less deeply than our study in r²SCAN, by up to 2 eV in the widest gaps."}, "notes": ["Charges from +2 to −2 were calculated, in a supercell of 69 atoms whose images lie 9.8 Å apart. There, at one mean-value k-point, away from Γ, VASP relaxed 18 defect structures with PBEsol, and then, with r²SCAN, the best at each charge that the defect held. A relaxation stops, often at its first step in the second functional, once it is predicted to gain under 4 meV more in the first or 8 meV in the second, and that gain is counted. One that runs out of steps may have up to 50 meV left. The size correction (after Kumagai and Oba) uses a static permittivity of 9.9 to 11.0 by axis.", "VASP then ran HSE06 on six of the defect's structures and on the perfect cell, with the atoms held. Those are the states that were stable in r²SCAN or might become so, and the hybrid hasn't tested any other charge. The valence-band top is the perfect cell's highest level, moved by r²SCAN's step from its k-point to the true top, and the gap of 6.0 eV is HSE06's by our DFT code.", "Each charge's spin was chosen at a k-point that splits degenerate levels, and in PBEsol unless another came close there, so a higher one may be the true one. Only its likeliest places were calculated, so a lower one may have been missed. Only the nearest neighbours are listed, so longer bonds may be left out.", "The remaining notes are on the crystal's structure and ground state.", "The gap in r²SCAN is typically 20 to 30% too narrow, by our tests."], "caution": "Some of these results are doubtful; see the notes after them.", "values": {"host_band_gap_eV": 6.03, "stable_charges": [1, -2], "transition_levels": [{"charges": "+1/-2", "above_valence_band_eV": 1.49, "below_conduction_band_eV": 4.54}]}, "structure": {"cell": {"a": 7.419, "c": 6.333}, "sites": [["Ba", "1a", 0, 0, 0], ["Ba", "2d", "1/3", "2/3", 0.1146], ["P", "6g", 0.1763, 0.4002, 0.6027], ["O", "6g", 0.0772, 0.3679, 0.8211], ["N", "2d", "1/3", "2/3", 0.5724], ["N", "6g", 0.0229, 0.3283, 0.4019]], "relaxed_in": "r²SCAN", "starting_structure": "a measured one from the Crystallography Open Database"}, "ground_state": {"method": "r²SCAN", "program": "our DFT code", "energy_above_hull_meV_per_atom": 0, "magnetic_order": "none"}, "notes_on_the_results": {"notes": ["As the Fermi level rises through the gap, the defect's charge goes from +1 to −2. (+1/−2) lies 1.49 eV above the valence-band top and 4.54 eV below the conduction-band bottom. It takes more than one electron at once (negative U), and there the charge 0 lies 1.33 eV higher and −1 lies 0.22 eV higher.", "Counting from the valence-band top, the study from r²SCAN's energies, in the same gap, has (+1/−1) unsettled at 1.27 eV; (−1/−2) at 1.79 eV. That study's energy at a charge of −1 isn't plain r²SCAN's, whose self-interaction tends to spread a carrier. The trapped hole's energy is taken from its orbital, as calculated in the same structure without that carrier.", "At a charge of −2, it has 1 P at 1.52 Å, and one P atom has moved 1.0 Å towards it. At a charge of +1, with one unpaired electron and 87% of the atoms' spin on one O and one N, it has 1 N at 1.31 Å.", "At a charge of +2, HSE06 leaves a force of 2.2 eV/Å, net of any in the perfect cell, on an atom of a localised state that misses being stable by 0.44 eV, so that state might gain up to some tenths of an eV by relaxing. With self-interaction taken out, the study in r²SCAN traps a hole 1.79 eV from the valence-band top, at a charge of −1. Methods can differ by half an eV or more on such a carrier, even on one structure.", "HSE06 often makes so wide a gap too narrow, by a few tenths of an eV or, in the widest, by over 2 eV, so levels may lie further from one edge or both than is given, and one just inside the true gap may be missed."]}, "run_times": {"this_property": ["Our DFT code, r²SCAN single point (23 atoms, 36 k-points): 11 s on 4 vCPUs (AMD EPYC).", "Our DFT code, HSE06 single point with band energies (23 atoms, 18 k-points, bands at 2 k-points): 61 s on 16 vCPUs (AMD EPYC).", "Our DFT code, r²SCAN single point with band energies (23 atoms, 80 k-points, bands at 4 k-points): 15 s on 4 vCPUs (AMD EPYC).", "Our DFT code, r²SCAN DFPT Γ-point phonons, permittivity and Born charges with their ground state (23 atoms, 36 k-points, further k-points of its own for the field's response): 33 s on 16 vCPUs (AMD EPYC).", "pydefect, finite-size charge corrections, 29 runs: 2 to 4 s each on 4 vCPUs (AMD EPYC), summing to 83 s.", "Its runs, timed or not, include those on the perfect crystal, and the semilocal search for the defect's structures."]}}